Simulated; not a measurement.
{"formula": "Bi2NiTiO6", "space_group": "R3", "property": "orbital make-up of the electronic states", "method": {"name": "r²SCAN+U (U = 2.4 eV on Ni and 1.4 eV on Ti), with Löwdin's projections of the states", "program": "our DFT code", "known_error": "In our tests on eleven compounds of Cr to Ni, VASP's U, which acts on other orbitals than our DFT code's, gave the d states 1 to 9 points more of the valence edge, in one made the lowest empty state another band's, and moved the d states' centre up by up to 0.4 eV and the anion's p down by up to 0.6 in the five where those were compared, while another choice of orbitals often changes a share by 10 to 60% of itself."}, "notes": ["Our DFT code projects the states on free atoms' orbitals, made orthogonal by Löwdin's method, and our own script averages over energy, so counts and shares are approximate.", "A shell's centre is the mean energy of the middle 80% of its filled states, over all its element's atoms, and its marks are the means around their 10% and 90% points. Its count includes its share of the bonds, so a formally empty shell has one too.", "What a shell has below the lowest energy that is counted, as in the 2s bands of N, O and F, is left out, so its count can be short.", "Energies are from the valence-band top, and states are counted down to −12 eV, or −17 for Bi 6s. A shell may have gaps between its marks, so its centre is a mean and needn't be a level. Weight in a distant band can pull a mark far out, and the centre too.", "The U lowers the filled states of the shell that it acts on and raises the empty ones, so these figures depend on its size.", "The shares of the highest filled and the lowest empty state are means over any states that are degenerate with them. Those within 0.3 eV can differ, since a flatter band nearby can outweigh that state.", "The rest of the states lies in shells that aren't named, such as most elements' outer s, or in no orbital, as between the atoms. Most metals' empty p shells aren't projected on, so their neighbours' counts and shares take in part of that weight.", "These states are calculated without spin–orbit coupling, which would split Bi 6p.", "The remaining notes are on the crystal's structure and ground state.", "In our tests on oxides of divalent Mn or Ni, the gap in r²SCAN with a U was mostly too narrow, by up to 1.8 eV.", "With spin–orbit coupling a gap in r²SCAN+U is usually too narrow, so it needn't be nearer the real one than the gap without.", "r²SCAN+U can choose the wrong magnetic order, or give one to a crystal that really has none."], "structure": {"cell": {"a": 5.577, "c": 13.894}, "sites": [["Bi", "3a", 0, 0, 0], ["Bi", "3a", 0, 0, 0.4938], ["Ni", "3a", 0, 0, 0.716], ["Ti", "3a", 0, 0, 0.2193], ["O", "9b", 0.1025, 0.3621, 0.7847], ["O", "9b", 0.1065, 0.768, 0.2828]], "relaxed_in": "r²SCAN+U (U = 2.4 eV on Ni and 1.4 eV on Ti)", "starting_structure": "a calculated one from the Alexandria database"}, "values": {"filled_shells": {"Bi 6s": {"electrons_per_atom": 1.8, "centre_eV": -8.33, "lower_mark_eV": -9.9, "upper_mark_eV": -1.0}, "Bi 6p": {"electrons_per_atom": 1.3, "centre_eV": -3.82, "lower_mark_eV": -5.3, "upper_mark_eV": -1.4}, "Ni 3d": {"electrons_per_atom": 8.2, "centre_eV": -2.69, "lower_mark_eV": -5.2, "upper_mark_eV": -0.8}, "Ti 3d": {"electrons_per_atom": 1.9, "centre_eV": -3.42, "lower_mark_eV": -5.4, "upper_mark_eV": -1.1}, "O 2p": {"electrons_per_atom": 5.0, "centre_eV": -2.75, "lower_mark_eV": -5.2, "upper_mark_eV": -0.7}}, "shares_within_0.3_eV_of_the_valence_band_top_percent": {"O 2p": 75, "Bi 6s": 10, "Ni 3d": 10, "Ti 3d": 2, "Bi 6p": 2, "the rest": 2}, "shares_within_0.3_eV_of_the_conduction_band_bottom_percent": {"Ti 3d": 60, "Bi 6p": 17, "Ni 3d": 10, "O 2p": 9, "the rest": 4}, "shares_of_the_highest_filled_state_percent": {"O 2p": 79, "Ni 3d": 9, "Bi 6s": 8, "Ti 3d": 2, "Bi 6p": 1, "the rest": 2}, "shares_of_the_lowest_empty_state_percent": {"Ti 3d": 48, "Bi 6p": 35, "O 2p": 13, "the rest": 4}}, "ground_state": {"method": "r²SCAN+U", "program": "our DFT code", "energy_above_hull_meV_per_atom": 27, "magnetic_order": "antiferromagnetic"}, "run_times": {"this_property": ["Our DFT code, r²SCAN+U single point with density of states (20 atoms, 6×6×6 k-mesh, 12×12×12 k-mesh for the density of states, spin-polarised): 3.9 min on 16 vCPUs (AMD EPYC)."]}}